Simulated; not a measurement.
{"formula": "KAuF4", "space_group": "I4/mcm", "property": "dielectric response", "method": {"name": "r²SCAN perturbation theory, at 0 K", "program": "dft", "known_error": "In our tests against measurements, in r²SCAN, electronic permittivities under 5, in transition metals' compounds, were typically 10% off (4 crystals), and static ones under 20 were 4% off (85, mostly measured at room temperature)."}, "notes": ["The indices and the reflectance, at normal incidence, hold well below the gap and above the vibrations, and the polarisability is by Clausius and Mossotti's relation. A single permittivity is a mean over directions, and the single index and the reflectance follow from the mean electronic permittivity. The principal indices are listed lowest first, and the birefringence is their spread.", "Tensors have x along a and y in the plane of a and b, and a Born tensor is that of the atom at its site's listed position, with a row for each direction of the field.", "The listed frequencies are harmonic, at Γ and transverse, with each degenerate set given once. Stability away from Γ wasn't calculated.", "The values leave out spin–orbit coupling.", "The remaining notes are on the crystal's structure and ground state.", "In our tests on compounds of Rh, Ir, Pd, Pt or Au with oxygen or a halogen, the gap in r²SCAN was typically 30 to 50% narrower than HSE06's, which may itself be too wide.", "With spin–orbit coupling a gap in r²SCAN is usually too narrow, so it needn't be nearer the real one than the gap without."], "structure": {"cell": {"a": 5.983, "c": 11.408}, "sites": [["K", "4a", 0, 0, 0.25], ["Au", "4d", 0, 0.5, 0], ["F", "16l", 0.1631, 0.6631, 0.1187]], "relaxed_in": "r²SCAN", "starting_structure": "a measured one from the Crystallography Open Database"}, "values": {"static_permittivity": 4.22, "electronic_permittivity": 2.28, "ionic_permittivity": 1.93, "refractive_index": 1.51, "principal_refractive_indices": [1.497, 1.497, 1.54], "birefringence": 0.043, "reflectance_below_the_gap": 0.041, "electronic_polarisability_Å3_per_formula_unit": 7.31, "static_permittivity_tensor": [[4.22, 0, 0], [0, 4.22, 0], [0, 0, 4.22]], "electronic_permittivity_tensor": [[2.24, 0, 0], [0, 2.24, 0], [0, 0, 2.37]], "born_charges_e": [{"site": "K", "mean": 1.29, "tensor": [[1.21, 0, 0], [0, 1.21, 0], [0, 0, 1.43]]}, {"site": "Au", "mean": 2.13, "tensor": [[1.97, 0.84, 0], [0.84, 1.97, 0], [0, 0, 2.44]]}, {"site": "F", "mean": -0.85, "tensor": [[-0.8, -0.29, -0.41], [-0.29, -0.8, -0.41], [-0.38, -0.38, -0.97]]}], "infrared_active_frequencies_cm-1": [64, 129, 147, 235, 246, 258, 580, 585], "permittivity_that_each_adds": [0.47, 0.42, 0.46, 0.02, 0.14, 0.13, 0.16, 0.13], "other_optical_frequencies_cm-1": [55, 56, 98, 126, 134, 155, 180, 205, 213, 219, 246, 248, 551, 577, 577, 581], "highest_polar_longitudinal_frequency_cm-1": 631}, "ground_state": {"method": "r²SCAN", "program": "dft", "energy_above_hull_meV_per_atom": 0, "magnetic_order": "none"}, "notes_on_the_results": {"notes": ["Of the 1.93 that the ions add to the mean permittivity, 0.47 comes from the vibration at 64 cm⁻¹ (kinetic energy 73% Au and 23% F), 0.46 from that at 147 cm⁻¹ (87% K) and 0.42 from that at 129 cm⁻¹ (78% K and 21% Au). The polar vibrations' mean frequency, weighted by what each adds and taken over inverse squares, is 107 cm⁻¹.", "The lowest optical vibration's kinetic energy is 73% Au and 27% F, and the highest one's 82% F and 18% Au.", "The structure's symmetry forbids piezoelectricity."]}, "run_times": {"this_property": ["r²SCAN DFPT Γ-point phonons, permittivity and Born charges with their ground state (12 atoms, 75 k-points, further k-points of its own for the field's response): 23 s on 16 vCPUs (AMD EPYC)."]}}